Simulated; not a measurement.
{"formula": "Sc2CrMn3", "space_group": "C2", "property": "orbital make-up of the electronic states", "method": {"name": "r²SCAN, with Löwdin's projections of the states", "program": "our DFT code", "known_error": "In our tests on 61 crystals, our DFT code and VASP agreed within 0.05 eV on a centre and 1 point on a share nine times in ten, but another choice of orbitals often changes a share by 10 to 60% of itself, and typically moves a centre by 0.1 eV, or by 0.3 for an early metal's d and 0.7 for a metal's p."}, "notes": ["Our DFT code projects the states on free atoms' orbitals, made orthogonal by Löwdin's method, and our own script averages over energy, so counts and shares are approximate.", "A shell's centre is the mean energy of the middle 80% of its filled states, over all its element's atoms, and its marks are the means around their 10% and 90% points. Its count includes its share of the bonds, so a formally empty shell has one too.", "Energies are from the Fermi level, and states are counted down to −12 eV, or −17 for Sc 3d and Cr 3d. A shell may have gaps between its marks, so its centre is a mean and needn't be a level. Weight in a distant band can pull a mark far out, and the centre too.", "Densities of states are of both spins, and are converged to about 5%, except beside narrow peaks and in dips. Those at the Fermi level are averaged over about 0.1 eV, so beside a steep edge they take in its tail.", "The rest of the states lies in shells that aren't named, such as most elements' outer s, or in no orbital, as between the atoms. Most metals' empty p shells aren't projected on, so their neighbours' counts and shares take in part of that weight.", "The d shell of Sc is wide enough to take in part of the neighbours' states, so its weight in the filled states and at the Fermi level can be too high.", "The remaining notes are on the crystal's structure and ground state.", "r²SCAN puts the magnetic metals Cr, Fe and Co too low in energy beside many of their compounds, so one that has been made can seem unstable, most of all where that element is among its competing phases.", "A non-collinear magnetic order, of which none was calculated, may be lower.", "r²SCAN can give a metal moments that are too large, or that the real one lacks, and can choose the wrong order.", "r²SCAN's large moments on Mn made several metals' volumes over 5% too large in our tests."], "structure": {"cell": {"a": 9.231, "b": 5.268, "c": 5.281, "beta": 124.8}, "sites": [["Sc", "4c", 0.1254, 0, 0.8724], ["Cr", "2a", 0, 0.4747, 0], ["Mn", "2b", 0, 0.5113, 0.5], ["Mn", "4c", 0.2468, 0.245, 0.4779]], "relaxed_in": "r²SCAN", "starting_structure": "a calculated one from the Alexandria database"}, "values": {"filled_shells": {"Sc 3d": {"electrons_per_atom": 1.9, "centre_eV": -1.35, "lower_mark_eV": -3.7, "upper_mark_eV": -0.2}, "Cr 3d": {"electrons_per_atom": 5.0, "centre_eV": -2.12, "lower_mark_eV": -3.5, "upper_mark_eV": -0.8}, "Mn 3d": {"electrons_per_atom": 5.6, "centre_eV": -3.05, "lower_mark_eV": -3.9, "upper_mark_eV": -1.0}}, "states_at_the_fermi_level_per_eV_per_atom": 0.82, "mean_states_per_eV_per_atom_in_ranges_from_the_fermi_level": {"−1.5 to 0 eV": 0.83, "−0.3 to 0 eV": 1.07, "0 to 0.3 eV": 0.63, "0 to 1.5 eV": 1.13}, "shares_at_the_fermi_level_percent": {"Sc 3d": 38, "Mn 3d": 30, "Cr 3d": 9, "the rest": 23}, "states_at_the_fermi_level_per_eV_per_atom_of_its_element": {"Sc 3d": 0.93, "Cr 3d": 0.42, "Mn 3d": 0.5}}, "ground_state": {"method": "r²SCAN", "program": "our DFT code", "energy_above_hull_meV_per_atom": 18, "magnetic_order": "antiferromagnetic"}, "notes_on_the_results": {"notes": ["Within 1.5 eV of the Fermi level the density of states, per eV and atom and averaged over about 0.1 eV, is highest (1.93) at +1.00 eV. Within 1.5 eV of the Fermi level it is lowest (0.39) at −1.35 eV.", "The remaining notes are on the crystal's structure and ground state.", "The crystal's relaxation began in space group R-3m with 6 atoms in the primitive cell, and didn't keep that symmetry."]}, "run_times": {"this_property": ["Our DFT code, r²SCAN single point with density of states (12 atoms, 245 k-points, 1,521-point k-mesh for the density of states, spin-polarised): 2.1 min on 16 vCPUs (AMD EPYC)."]}}